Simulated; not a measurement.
{"formula": "Y3MgFe", "space_group": "C2/m", "property": "relaxed structure and formation energy", "method": {"name": "r²SCAN", "program": "dft", "known_error": "On magnetic metals in our tests, it missed measured formation enthalpies by 0.08 eV per atom and volumes by 2% on average. Its competing phases and elements may have used any of our builds. Put on one zero, their energies agreed within 0.13 meV per atom in nine of ten, but about one magnetic run in fifty ended in another state."}, "notes": ["A learned potential took the relaxation's first steps, and DFT finished it. No distortion of lower symmetry was looked for, except any that an order of spins or orbitals brings, so the crystal may be unstable against one.", "The hull is built from a list of measured and predicted phases of these elements, in the same method. Most of those were relaxed by a learned potential and then loosely by DFT, which in a few left the potential's cell as it was.", "In our tests the cohesive energies of 22 transition metals missed by 0.4 eV per atom on average, and a compound carries its elements' errors in proportion.", "The states at the Fermi level are averaged over about 0.1 eV.", "A label such as Y1 counts that element's sites, in the structure's order.", "The formation energy is relative to hcp Y (ferromagnetic in r²SCAN, unlike the real metal; the moments lower that metal by about 40 meV per Y atom), hcp Mg and ferromagnetic bcc Fe.", "Our list of phases has no other structure of this formula, so none was compared.", "r²SCAN puts the magnetic metals Cr, Fe and Co too low in energy beside many of their compounds, so one that has been made can seem unstable, most of all where that element is among its competing phases. In our tests, the formation energies of CoSb, Co₂P, Zr₂Co, HfCo₂, FeGe, FeSi and Cr₃Si lay about 0.1 to 0.2 eV per atom above measured ones, but those of Pt's alloys with Cr or Fe (CrPt₃, FePt, FePt₃ and Fe₃Pt) lay about as far below.", "r²SCAN can give a metal moments that are too large, or that the real one lacks, and can choose the wrong order."], "values": {"formation_energy_eV_per_atom": 0.031, "energy_above_hull_meV_per_atom": 81, "cohesive_energy_eV_per_atom": 3.72, "band_gap_eV": 0.0, "states_at_fermi_level_per_eV_per_atom": 0.81, "unenhanced_sommerfeld_coefficient_mJ_per_K2_per_mol_of_atoms": 1.9, "density_g_per_cm3": 4.22, "volume_Å3_per_atom": 27.28, "magnetic_order": "antiferromagnetic", "kind_of_order_is_decided_in_this_method": true, "net_moment_μB_per_formula_unit": 0.0, "dimensions_of_bonding": 3, "is_polar": false, "nearest_neighbours_Å": {"Fe–Fe": 2.37, "Y–Fe": 2.88, "Mg–Mg": 3.33}, "neighbours": {"Y1": "1 Fe at 3.11 Å, 4 Mg (2 at 3.36 and 2 at 3.43 Å) and 8 Y at 3.52 to 3.77 Å", "Y2": "3 Fe (2 at 2.90 and 1 at 3.27 Å, the nearest two 77° apart), 3 Mg (2 at 3.45 and 1 at 3.51 Å) and 6 Y (2 at 3.62 and 4 at 3.66 Å)", "Y3": "3 Fe (2 at 2.88 and 1 at 3.03 Å), 1 Mg at 3.37 Å and 9 Y at 3.52 to 3.77 Å", "Mg": "3 Mg (1 at 3.33 and 2 at 3.62 Å) and 8 Y at 3.36 to 3.51 Å", "Fe": "2 Fe at 2.37 Å (99° apart) and 7 Y at 2.88 to 3.27 Å"}, "lowest_mixture_of_other_formulas": [{"formula": "YMg", "space_group": "Pm-3m", "share_of_atoms": 0.4, "formation_energy_eV_per_atom": -0.112, "structure_is_from": "the Materials Project"}, {"formula": "Y", "share_of_atoms": 0.348}, {"formula": "Y6Fe23", "space_group": "Fm-3m", "share_of_atoms": 0.252, "formation_energy_eV_per_atom": -0.017, "structure_is_from": "the Materials Project"}], "energy_above_that_mixture_meV_per_atom": 81}, "structure": {"cell": {"a": 16.6, "b": 3.622, "c": 9.081, "beta": 92.39}, "sites": [["Y", "4i", 0.0606, 0, 0.2372], ["Y", "4i", 0.2496, 0, 0.798], ["Y", "4i", 0.3981, 0, 0.4362], ["Mg", "4i", 0.4081, 0, 0.0662], ["Fe", "4i", 0.216, 0, 0.4402]], "relaxed_in": "r²SCAN", "before_relaxation": {"source": "a calculated one from the Alexandria database", "space_group": "C2/m", "cell": {"a": 16.472, "b": 3.565, "c": 9.053, "beta": 93.05}, "sites": [["Y", "4i", 0.0608, 0, 0.2373], ["Y", "4i", 0.2505, 0, 0.7919], ["Y", "4i", 0.4, 0, 0.4368], ["Mg", "4i", 0.4068, 0, 0.0673], ["Fe", "4i", 0.2172, 0, 0.4466]]}}, "run_times": {"relaxation_and_ground_state": ["The learned potential PET-OMat, first guess at the structure, which DFT may not use (10 atoms): 7 s on 4 vCPUs (Intel Xeon).", "r²SCAN single point, 2 runs (10 atoms): 16 s (144 k-points, light settings) and 31 s (40 k-points, spin-polarised) on 4 vCPUs.", "r²SCAN single point, 14 runs (spin-polarised): from 24 s (10 atoms, 160 k-points, light settings) to 81 s (20 atoms, 160 k-points) on 16 vCPUs (AMD EPYC), summing to 9.8 min.", "r²SCAN relaxation, 2 runs (spin-polarised, 6 steps): 40 s (10 atoms, 150 k-points) and 48 s (20 atoms, 80 k-points) on 16 vCPUs (AMD EPYC).", "r²SCAN single point with band energies (20 atoms, 160 k-points, bands at 114 k-points, spin-polarised): 2.1 min on 16 vCPUs (AMD EPYC).", "Together these used 3.6 vCPU-hours."]}}